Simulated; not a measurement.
{"title": "Later ligand exchange, on hydroxylated hexagonal La₂O₃(0001), with 10.0 OH per nm²: first TiCl₄ binds at O–H and loses Cl as HCl; and in this step the grafted group loses Cl as HCl to another O–H", "sort": "later ligand exchange", "process": "Steps of this sort occur in a precursor's half-cycle of atomic layer deposition. These molecules and this surface are one of many combinations that were calculated for comparison, and need not be a working process.", "equation": "O–H* + O–TiCl₃* → (O)₂TiCl₂* + HCl", "notation": "A star marks what is bound to the surface. The atoms before a grafted atom count the surface's hydrogens that its ligands have taken, and it may be bonded to more.", "surface": "hydroxylated hexagonal La₂O₃(0001), with 10.0 OH per nm², carrying the product of O–H* + TiCl₄ → O–TiCl₃* + HCl. Its Ti atom is bonded to one O and two OH of the face's own", "molecules": ["TiCl₄, titanium tetrachloride", "HCl, hydrogen chloride"], "series": [{"series": "on several surfaces: first TiCl₄ binds at X–H and loses Cl as HCl; and in this step the grafted group loses Cl as HCl to another X–H", "what_changes": "the surface", "here": "hydroxylated hexagonal La₂O₃(0001), with 10.0 OH per nm²"}, {"series": "on hydroxylated hexagonal La₂O₃(0001), with 10.0 OH per nm²: first MCl₄ binds at O–H and loses Cl as HCl; and in this step the grafted group loses Cl as HCl to another O–H", "what_changes": "the central atom M", "here": "Ti"}, {"series": "on hydroxylated hexagonal La₂O₃(0001), with 10.0 OH per nm²: first TiL₄ binds at O–H and loses L as HL; and in this step the grafted group loses L as HL to another O–H", "what_changes": "the ligand L", "here": "Cl"}, {"series": "on hydroxylated hexagonal La₂O₃(0001), with 10.0 OH per nm²: TiCl₄ loses one Cl after another, the first as it arrives from the gas", "what_changes": "the number of ligands already lost", "here": 1}], "method": {"slab": "The slab was cut from the bulk crystal, with 2 layers of five planes, of which the lowest is held. Water was split on it, at places that were sought with the learned potential PET-MAD and ranked in r²SCAN+rVV10. Its top layer is an oxyhydroxide, with one OH in twelve buried. Its back is bare and relaxed. The cell has r²SCAN+rVV10's own lattice constants. The ending has many forms. This is the lowest that a search found in this cell, and an adsorbate may bring about a lower one. For this record DFT relaxed all but the 45 held atoms of the slab's 111 (La₃₆TiH₁₁O₆₀Cl₃), in a periodic cell of 11.79 by 11.79 Å at 120° (1.20 nm²) that is 27.5 Å high.", "dft": "Plane-wave PAW DFT in our DFT code, with a cutoff of 540 eV (around which the plane waves fade out), the Γ point alone, Gaussian smearing of 0.01 eV and a dipole correction. Each gas is one molecule in a box, at the same cutoff. Structures were converged on r²SCAN+rVV10's own forces, to 0.03 eV/Å unless a doubt says otherwise, by our optimiser, in which a learned potential only chooses the next point. Each energy is then a single point with a search for lower electronic states, magnetic ones included. The values in HSE06-D3(BJ), rev-vdW-DF2, RPBE and ωB97M-V are such single points on r²SCAN+rVV10's structures, and not those methods' own minima or saddles. RPBE has no dispersion term, so can put a state that dispersion binds, as it does a large adsorbed molecule, far too high.", "search": "Paths were searched with the potential PET-MAD (PET-MAD-S 1.6, learned from r²SCAN without spin), with D3(BJ) added. From 27 choices of reacting atoms it relaxed 190 poses with the bonds half made, tried to climb from 34 of them to saddles, and drove the bonds from 20 other starts, and found 13 paths, repeats included. The choices were of these sorts: at an OH bonded to two La and one Ti, with that group's own hydrogen; at an OH bonded to three La, with that group's own hydrogen; at an OH bonded to two La, with that group's own hydrogen; at an OH bonded to two La and one Ti, with the proton of a neighbour, an OH bonded to two La; at an OH bonded to two La and one Ti, with the proton of a neighbour, an OH bonded to three La; at an OH bonded to two La and one Ti, with the proton of a neighbour, an OH bonded to two La and one Ti. A second learned potential made 177 further searches for saddles. 6 of the lowest paths were then tried in DFT. The record gives one that runs downhill from the gas if there is one, and otherwise the lowest, preferring those without side reactions. A lower path, or another reaction altogether, may exist.", "zero_point_terms": "They are harmonic, from the vibrations of 11 atoms at and around the reacting bonds, with all the others held. Each is for r²SCAN+rVV10's own states, and needn't suit a method whose value is between others.", "warnings": "The optimiser's points go through the program's interface for dynamics, which can warn of a trajectory's energy whenever the search jumps to an unrelated structure. A real change of electronic state at a given structure shows against its single point, and is then listed as a doubt."}, "known_errors": ["This sort of step missed our check against measurements. Against 4 measured apparent activation energies, of silanes with silica's OH and of water with Al–CH₃, with zero-point terms added, r²SCAN+rVV10 was off by 0.27 eV on average (31% of their mean size), and too low in 2. On the same structures the error was 0.26 eV (30%) in HSE06-D3(BJ), 0.28 eV (33%) in rev-vdW-DF2, 0.48 eV (56%) in RPBE. Of 5 differences over 0.3 eV between those cases, r²SCAN+rVV10 had the right sign in 3, and was off by 0.45 eV (55%) on average. One reference was measured in supercritical CO₂, and one is our slope through two measured rates. No barrier of a metal precursor, or on a nitride, was checked. As a rough test of energies, one molecule's ligand exchanges in r²SCAN+rVV10 released this share of a whole cycle's measured heat, which includes the film's condensation: 72% for Al₂O₃.", "In 97 random steps of this kind, searched with one potential, a second search with twice the tries found a path more than 0.1 eV lower, or one with no barrier, in 16, where barriers averaged 0.9 eV. Three slower ones hadn't ended, and neither search can find a mechanism that wasn't among its routes.", "On our structures, mostly of non-metals, VASP's single points repeated 133 of r²SCAN+rVV10's barriers to 0.008 eV on average (1% of their mean size), and 159 reaction energies to 0.012 eV (1%). A finer k-mesh moved such values by under 0.01 eV on average (under 1%), and by 0.17 eV at most.", "Energies are electronic ones, extrapolated to no smearing, with no zero-point, thermal or entropy terms and no spin–orbit coupling. They hold for this slab and coverage, and the slab's size wasn't varied for this case."], "reacting_bonds": {"site_and_mechanism": "at an OH bonded to two La and one Ti, with that group's own hydrogen", "bonds_to_form": ["H103–Cl111"], "bonds_to_break": ["O100–H103"], "bonds_free_to_break_or_stay": ["Ti108–Cl111"]}, "outcome": "No saddle was found. The atoms were dragged into the product's bonding, and fell out of it when they were let go. So as far as it was followed, the step needs only the rise to the products apart. The rest of the way to the gas wasn't calculated.", "values": [{"quantity": "rise with no saddle", "definition": "The energy of the products apart less that of the surface before the step. r²SCAN+rVV10 found no saddle on the way. The other methods didn't test for one.", "eV": {"r²SCAN+rVV10": 1.53, "HSE06-D3(BJ)": 1.5, "rev-vdW-DF2": 1.28, "RPBE": 0.64, "ωB97M-V": 1.54}, "agreement": "The slab's 4 methods with dispersion span 0.26 eV, or 17% of r²SCAN+rVV10's value.", "zero_point_term_to_add_eV": {"r²SCAN+rVV10": -0.16}}, {"quantity": "reaction energy", "definition": "The energy of the products apart less that of the surface before the step. It's negative where the step releases energy. The surface after was relaxed from this path's end, and may not be in its lowest form.", "eV": {"r²SCAN+rVV10": 1.53, "HSE06-D3(BJ)": 1.5, "rev-vdW-DF2": 1.28, "RPBE": 0.64, "ωB97M-V": 1.54}, "agreement": "The slab's 4 methods with dispersion agree on the sign, and span 0.26 eV, or 17% of r²SCAN+rVV10's value. RPBE, without dispersion, has the same sign as r²SCAN+rVV10.", "zero_point_term_to_add_eV": {"r²SCAN+rVV10": -0.16}}], "notes": ["A separate search over sites and conformers found no product of this equation alone that lies more than 0.05 eV below this path's."], "states": {"about": "All of these are r²SCAN+rVV10's, unless a key names another method. An atom's number is its place in the cell, and a bonded neighbour is any atom within about 1.3 times the sum of the covalent radii, which at a saddle can be a mere contact. Energies count from the surface before the step, with any arriving gas far away. Stiff vibrations are the harmonic ones above 1300 cm⁻¹, of the atoms around the reacting bonds alone. A slab's gap and edges are those of the whole thin slab at its k-points, surface states and underside included, so they aren't the material's own. Where a molecule has no bound empty level, its LUMO is a state of its box. The dipole is the whole cell's, and is positive where its positive end is on top.", "in_order": [{"state": "the surface before the step", "is": "a minimum", "energy_eV": 0.0, "lengths_Å": {"H103–Cl111": 2.47, "O100–H103": 0.97, "Ti108–Cl111": 2.38}, "stiff_vibrations_per_cm": [3715, 3752], "bonded_neighbours_Å": {"O100": "H103 0.97, Ti108 2.08, La74 2.58, La79 2.69", "H103": "O100 0.97", "Ti108": "O86 1.77, O93 2.02, O100 2.08, Cl111 2.38, Cl109 2.39, Cl110 2.40", "Cl111": "Ti108 2.38"}, "bader_charges_e": {"O100": -1.28, "H103": 0.58, "Ti108": 2.22, "Cl111": -0.7}, "gap_eV": {"r²SCAN+rVV10": 2.42, "HSE06-D3(BJ)": 3.61}, "band_edges_from_the_vacuum_eV": {"r²SCAN+rVV10": {"highest_filled": -6.31, "lowest_empty": -3.88}, "HSE06-D3(BJ)": {"highest_filled": -6.94, "lowest_empty": -3.33}}, "dipole_e_Å": -0.46}, {"state": "the path's start", "is": "a minimum", "energy_eV": 0.0, "lengths_Å": {"H103–Cl111": 2.47, "O100–H103": 0.97, "Ti108–Cl111": 2.38}}, {"state": "the path's end", "is": "no minimum, but the point to which the atoms were dragged", "energy_eV": 0.98, "lengths_Å": {"H103–Cl111": 1.48, "O100–H103": 1.37, "Ti108–Cl111": 2.82}}, {"state": "the surface after the step", "is": "a minimum", "stiff_vibrations_per_cm": [3761], "bonded_neighbours_Å": {"O100": "Ti108 1.77, La79 2.54, La74 2.86, La77 2.93", "Ti108": "O100 1.77, O86 1.77, O93 1.92, Cl110 2.34, Cl109 2.68"}, "bader_charges_e": {"O100": -1.18, "Ti108": 2.17}, "gap_eV": {"r²SCAN+rVV10": 3.33, "HSE06-D3(BJ)": 4.51}, "band_edges_from_the_vacuum_eV": {"r²SCAN+rVV10": {"highest_filled": -5.91, "lowest_empty": -2.57}, "HSE06-D3(BJ)": {"highest_filled": -6.51, "lowest_empty": -2.01}}, "dipole_e_Å": -0.18, "other_bonds_since_the_reactants": "La78–O93 parted"}, {"state": "the leaving gas", "is": "a molecule of HCl", "lengths_Å": {"H103–Cl111": 1.28}, "stiff_vibrations_per_cm": [2969], "bonded_neighbours_Å": {"H103": "Cl111 1.28", "Cl111": "H103 1.28"}, "bader_charges_e": {"H103": 0.29, "Cl111": -0.29}, "homo_lumo_gap_eV": {"r²SCAN+rVV10": 7.77, "HSE06-D3(BJ)": 8.29}}]}, "structures": {"about": "Positions in Å of the reacting groups and the atoms that hold them, with the vacuum along +z. The slab is periodic in its plane, so two bonded atoms may be printed a cell apart. The minima and saddles are r²SCAN+rVV10's.", "the path's start": "La74 1.93 7.99 15.58; La77 5.98 7.80 15.70; La79 3.66 4.83 15.89; O86 4.04 9.10 16.61; O93 1.76 9.48 17.60; O100 3.19 6.89 17.55; H103 2.70 6.47 18.28; Ti108 3.53 8.81 18.28; Cl109 4.12 11.03 18.95; Cl110 5.68 8.01 18.99; Cl111 2.27 8.04 20.14", "the surface after the step": "La74 1.96 8.01 15.76; La77 6.00 7.77 15.63; La79 3.69 4.80 15.96; O86 4.21 9.23 16.64; O93 2.03 8.47 18.35; O100 3.92 6.83 17.47; Ti108 3.95 8.44 18.20; Cl109 3.62 10.98 18.99; Cl110 5.97 8.32 19.37"}, "run_times": ["search for the lowest product with the learned potential PET-MAD and D3(BJ), 2 runs (111 to 113 atoms): 467 to 709 s each on 16 vCPUs (AMD EPYC).", "first guesses at the step's saddles with the learned potential PET-MAD and D3(BJ), 2 runs (111 to 113 atoms): 415 to 512 s each on 16 vCPUs (AMD EPYC).", "relaxations with a learned potential, and not DFT, 2 runs (109 to 111 atoms): 25 to 50 s each on one shared H100.", "checks of the proposed structures with the learned potential PET-MAD and D3(BJ), 3 runs (111 to 113 atoms): 50 to 136 s each on 8 vCPUs (AMD EPYC, Intel Xeon).", "r²SCAN+rVV10 relaxation in our DFT code, with the learned potential PET-MAD choosing the steps, 11 runs (108 to 111 atoms): 36 to 300 s each on 16 vCPUs (AMD EPYC, Intel Xeon).", "r²SCAN+rVV10 single point in our DFT code, with a search for lower electronic states, 14 runs (108 to 111 atoms): 81 to 323 s each on 16 vCPUs (AMD EPYC, AMD EPYC 9755, Intel Xeon, Intel Xeon 6975P-C).", "r²SCAN+rVV10 relaxation of a molecule in our DFT code, with the learned potential PET-MAD choosing the steps, 2 runs (2 to 5 atoms): 19 to 23 s each on 8 vCPUs (AMD EPYC).", "r²SCAN+rVV10 single point of a molecule in our DFT code, with a search for lower electronic states, 2 runs (2 to 5 atoms): 17 to 27 s each on 8 vCPUs (AMD EPYC, AMD EPYC 9755).", "search for the step's paths with the learned potential PET-MAD and D3(BJ) (111 atoms): 3,103 s on 16 vCPUs (Intel Xeon).", "searches for saddles and their ends with a learned potential, and not DFT, 3 runs (111 atoms): 25 to 286 s each on one shared H100.", "turning groups about their bonds, with no energies: 3 s on 4 vCPUs (AMD EPYC).", "r²SCAN+rVV10 search for saddles and their ends in our DFT code, with the learned potential PET-MAD choosing the steps (111 atoms): 1,596 s on 16 vCPUs (AMD EPYC).", "rev-vdW-DF2 single point of a molecule in our DFT code, with a search for lower electronic states (2 atoms): 23 s on 8 vCPUs (Intel Xeon).", "RPBE single point of a molecule in our DFT code, with a search for lower electronic states (2 atoms): 12 s on 8 vCPUs (AMD EPYC 9755).", "HSE06-D3(BJ) single point of a molecule in our DFT code, with a search for lower electronic states (2 atoms): 11 s on 8 vCPUs (AMD EPYC 9755).", "ωB97M-V single point of a molecule in our DFT code, with a search for lower electronic states (2 atoms): 55 s on 8 vCPUs (Intel Xeon).", "rev-vdW-DF2 single point in our DFT code, with a search for lower electronic states, 2 runs (109 to 111 atoms): 66 to 94 s each on 16 vCPUs (AMD EPYC, AMD EPYC 9755).", "RPBE single point in our DFT code, with a search for lower electronic states, 2 runs (109 to 111 atoms): 45 to 57 s each on 16 vCPUs (AMD EPYC, Intel Xeon 6975P-C).", "HSE06-D3(BJ) single point in our DFT code, with a search for lower electronic states, 2 runs (109 to 111 atoms): 17 s each on one H100.", "ωB97M-V single point in our DFT code, with a search for lower electronic states, 2 runs (109 to 111 atoms): 34 s each on one H100.", "r²SCAN+rVV10 force constants by finite differences in our DFT code, 2 runs (109 to 111 atoms): 937 to 1,113 s each on 16 vCPUs (AMD EPYC 9755, Intel Xeon).", "r²SCAN+rVV10 force constants by finite differences in our DFT code (2 atoms): 35 s on 8 vCPUs (AMD EPYC 9755)."]}